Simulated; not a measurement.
{"formula": "Zr3CoIr2ZnAl2", "space_group": "Amm2", "property": "Bader charges", "method": {"name": "r²SCAN, with Bader's analysis of the density", "program": "our DFT code", "known_error": "In our tests on over 100 crystals, our DFT code's and VASP's mean charges of an element differed by 0.01 e in the median, and by about 0.3 e at most, in perchlorates, where our DFT code's match a calculation with all the electrons."}, "notes": ["A Bader charge is not an oxidation state: in a salt it's usually smaller, and in an alloy it also counts how the atoms share the space.", "Our own script averages the atoms' charges, and gives any maximum of the density on a bond between two like atoms of a non-metal or metalloid to those atoms.", "Electrons between the atoms, as in an electride, count as an atom's unless the density has a maximum there.", "The values leave out spin–orbit coupling.", "The remaining notes are on the crystal's structure and ground state.", "r²SCAN puts the magnetic metals Cr, Fe and Co too low in energy beside many of their compounds, so one that has been made can seem unstable, most of all where that element is among its competing phases.", "r²SCAN can give a metal moments that are too large, or that the real one lacks, and can choose the wrong order."], "caution": "The crystal's structure or ground state is in some doubt; see the notes after the results.", "structure": {"cell": {"a": 3.356, "b": 12.386, "c": 7.216}, "sites": [["Zr", "2a", 0, 0, 0], ["Zr", "4d", 0, 0.196, 0.3926], ["Co", "2a", 0, 0, 0.5969], ["Ir", "4e", 0.5, 0.1698, 0.0897], ["Zn", "2b", 0.5, 0, 0.3378], ["Al", "4e", 0.5, 0.1252, 0.7221]], "relaxed_in": "r²SCAN", "starting_structure": "a calculated one from the Open Quantum Materials Database"}, "values": {"mean_charges_e": {"Zr": 1.63, "Co": -2.26, "Ir": -2.59, "Zn": -0.21, "Al": 1.38}, "mean_basin_volumes_Å3": {"Zr": 13.5, "Co": 22.2, "Ir": 26.9, "Zn": 15.1, "Al": 9.2}}, "ground_state": {"method": "r²SCAN", "program": "our DFT code", "energy_above_hull_meV_per_atom": 63, "magnetic_order": "antiferromagnetic", "kind_of_order_is_decided_in_this_method": false}, "notes_on_the_results": {"notes": ["The remaining notes are on the crystal's structure and ground state.", "The magnetic order is undecided, since the lowest states are too close to rank with confidence."]}, "run_times": {"this_property": ["Our DFT code, r²SCAN single point with Bader charges (18 atoms, 312 k-points, spin-polarised): 4.1 min on 16 vCPUs (AMD EPYC)."]}}